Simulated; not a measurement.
{"formula": "ZnTiO3", "space_group": "R3c", "property": "pair of antisites", "of": {"defect": "Ti and Zn on each other's sites", "charge": 0}, "method": {"name": "r²SCAN supercell, relaxed in a fixed cell", "program": "dft", "known_error": "It wasn't checked against measurement; in seven tests a larger cell changed it by up to 0.34 eV, and may change it by more where the two atoms aren't neighbours or leave their sites."}, "notes": ["Two nearby atoms of unlike elements, from among Ti and Zn, were exchanged in a supercell of 80 atoms that repeats every 10.2 Å, and all atoms were relaxed in the fixed cell.", "Only the neutral defect was calculated, though in a crystal with a gap a charged one may cost less.", "The remaining notes are on the crystal's structure and ground state.", "A real form can lie above another if it is made at high pressure or temperature. DFT can also misrank two forms, as r²SCAN puts rutile above anatase, and hcp Co above bcc.", "In a wide-gap oxide of Ti, V, Nb, Ta, Mo or W, the gap in r²SCAN is typically 0 to 15% below the measured edge of absorption, by our tests."], "values": {"energy_to_exchange_two_nearby_atoms_eV": 0.44}, "structure": {"cell": {"a": 5.083, "c": 13.752}, "sites": [["Zn", "6a", 0, 0, 0], ["Ti", "6a", 0, 0, 0.2204], ["O", "18b", 0.0429, 0.3434, 0.2829]], "relaxed_in": "r²SCAN", "starting_structure": "a calculated one from the Materials Project"}, "ground_state": {"method": "r²SCAN", "program": "dft", "energy_above_hull_meV_per_atom": 35, "magnetic_order": "none"}, "notes_on_the_results": {"notes": ["The cheapest pair is Ti–Zn (3.32 Å), whose exchange takes 0.44 eV.", "The mean distance to the atoms that were nearest to each site goes from 1.86 to 2.01 Å with Zn on Ti's site (3 O) and from 2.12 to 1.98 Å with Ti on Zn's site (6 O, which end at 1.83 to 2.11 Å).", "The crystal's gap in r²SCAN is 3.28 eV, and the swap leaves no level deep in it, and no free electrons or holes. Its empty levels lie down to about 0.2 eV under the conduction band.", "A learned potential (PET-OMat) gave DFT its first guesses, and found no other low minimum by pushing the atoms around this pair, leaving aside any in which it goes back. Also relaxed: Ti–Zn (3.03 Å), 0.08 eV higher.", "The remaining notes are on the crystal's structure and ground state.", "Another structure of this formula, one from the Materials Project in space group R-3, lies 26 meV per atom below the crystal."]}, "run_times": {"this_property": ["The learned potential PET-OMat, relaxations of a supercell with an antisite pair (80 atoms, 2 defect positions): 42 s on 16 vCPUs (AMD EPYC).", "r²SCAN relaxation in a fixed cell, 3 runs (80 atoms, 2×2×2 k-mesh, 5 steps): 35 to 44 s each on 16 vCPUs (AMD EPYC), summing to 1.9 min.", "r²SCAN single point, 6 runs (80 atoms): from 36 s (2×2×2 k-mesh, spin-polarised) to 57 s (25 k-points) on 16 vCPUs (AMD EPYC), summing to 4.4 min.", "r²SCAN single point, 2 runs (10 atoms): 6 s (4×4×4 k-mesh) and 9 s (200 k-points) on 4 vCPUs (AMD EPYC).", "Together these used 1.9 vCPU-hours.", "Its runs, timed or not, include those on the perfect crystal."]}}